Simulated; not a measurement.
{"formula": "InO", "space_group": "I4/mmm", "property": "point defect", "of": {"defect": "interstitial H"}, "method": {"name": "r²SCAN supercell at one k-point, searched from several starting structures in PBEsol, corrected for its size, and set against HSE06's band edges", "program": "VASP 6.6.1, with our DFT code for the band edges and the permittivity, and pydefect 0.10.1 for the correction", "known_error": "Hydrogen's levels were 0.07 eV from measured ones on average in eight semiconductors; formation energies were 0.5 eV off for Schottky and Frenkel pairs, nearly all in halides, and a like calculation of neutral oxygen vacancies was 0.8 eV off."}, "notes": ["Charges from +1 to −1 were calculated, in a supercell of 48 atoms whose images lie 9.6 Å apart. There, at one mean-value k-point, away from Γ, VASP relaxed eleven defect structures with PBEsol, and then, with r²SCAN, the best at each charge that the defect held. A relaxation stops, often at its first step in the second functional, once it is predicted to gain under 4 meV more in the first or 8 meV in the second, and that gain is counted. One that runs out of steps may have up to 50 meV left. The size correction (after Kumagai and Oba) uses a static permittivity of 9.4 to 11.8 by axis.", "H₂ is taken as no richer than at 1000 K and 1 bar, and all else is at 0 K. Steam and hydrogen's other gaseous compounds are counted only as solids at 0 K, so in a crystal that hydrogen reduces easily the true formation energy is higher.", "Only the nearest neighbours are listed, so longer bonds may be left out.", "The remaining notes are on the crystal's structure and ground state.", "The gap of an oxide of Zn, Cd, In or tetravalent Sn in r²SCAN is often half the real one."], "structure": {"cell": {"a": 3.914, "c": 9.507}, "sites": [["In", "4e", 0, 0, 0.1458], ["O", "4d", 0, 0.5, 0.25]], "relaxed_in": "r²SCAN", "starting_structure": "a calculated one from the Alexandria database"}, "values": {"host_band_gap_eV": 1.64, "stable_charges": [1, 0], "transition_levels": [{"charges": "+1/0", "above_valence_band_eV": 1.61, "below_conduction_band_eV": 0.02, "kind": "shallow donor"}], "formation_energy_with_fermi_level_at_valence_band_top_eV": {"+1": 0.27, "0": 1.88, "-1": 4.07}, "formation_energy_with_fermi_level_in_mid_gap_eV": 1.08, "growth_for_these_energies": {"favours_the_defect": "most", "chemical_potentials_from_elements_at_0_K_eV": {"H": -0.71}, "in_equilibrium_with": ["H₂ gas at 1000 K and 1 bar"]}}, "ground_state": {"method": "r²SCAN", "program": "our DFT code", "energy_above_hull_meV_per_atom": 0, "magnetic_order": "none"}, "notes_on_the_results": {"notes": ["Aligned by the mean electrostatic potential, HSE06's valence-band top lies 0.35 eV below r²SCAN's, and its conduction-band bottom 0.20 eV above r²SCAN's, whose gap is 1.08 eV with the supercell's settings. Unless it is said below, a deep level stays put while those edges move, so its depth changes by that edge's shift.", "The level (+1/0) is shallow: no deeper state of its electron was found by a search that began in PBEsol, and a hydrogen-like model with a calculated band mass of 0.17 free-electron masses binds it by roughly 0.022 eV. No negative state was found to be stable in the gap (though the crossing (+1/−1) lies only 0.27 eV inside the conduction band).", "At a charge of +1, it has 1 O at 0.97 Å.", "At a charge of −1 it or the atoms near it can rearrange, but the best such structure that was found misses being stable by 0.56 eV where it comes nearest: it has 10 In at 3.00 to 3.41 Å and 8 O at 3.10 to 3.15 Å."]}, "run_times": {"this_property": ["Our DFT code, r²SCAN single point (4 atoms, 128 k-points): 2 s on 4 vCPUs (AMD EPYC 9R45).", "Our DFT code, HSE06 single point with band energies (4 atoms, 243 k-points, bands at 1 k-point): 8 s on 16 vCPUs (AMD EPYC 9R45).", "Our DFT code, r²SCAN single point with band energies (4 atoms, 243 k-points, bands at 4 k-points): 3 s on 4 vCPUs (Intel Xeon 6975P-C).", "Our DFT code, r²SCAN DFPT Γ-point phonons, permittivity and Born charges with their ground state (4 atoms, 288 k-points, further k-points of its own for the field's response): 31 s on 4 vCPUs (Intel Xeon 6975P-C).", "pydefect, finite-size charge corrections, 11 runs: 2 to 4 s each on 4 vCPUs (AMD EPYC), summing to 31 s.", "Its runs, timed or not, include those on the perfect crystal, and any on an element, but not those behind its hull of competing phases."]}}